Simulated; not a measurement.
{"formula": "CdIn2SnBr6", "space_group": "P4mm", "property": "effective masses", "method": {"name": "r²SCAN+rVV10 without spin–orbit coupling or phonons, as the bare bands' conductivity masses, averaged over each edge's carriers at 300 K", "program": "The DFT code and BoltzTraP2 26.3.1", "known_error": "In our tests against HSE06 with spin–orbit coupling, r²SCAN's mean masses were 8% off for the electrons of 12 semiconductors and 13% off for the holes of nine, which were mostly too light."}, "notes": ["A carrier's mass is the harmonic mean over directions.", "The distance to the next band is the least at one k-point, among the states within 0.1 eV of the edge.", "Spin–orbit coupling on its heavy atoms can change the masses markedly.", "The remaining notes are on the crystal's structure and ground state.", "The gap of a halide in r²SCAN+rVV10 is typically 25 to 35% too narrow, by our tests."], "caution": "The crystal's structure or ground state is in some doubt; see the notes after the results.", "values": {"electron_mass_mₑ": 0.32, "electron_masses_by_direction_mₑ": {"in the ab plane": 0.23, "along c": 1.5}, "electron_density_of_states_mass_mₑ": 0.7, "effective_density_of_conduction_states_at_300_K_per_cm3": 1.5e+19, "conduction_bottom_at": "X", "distance_to_the_next_conduction_band_eV": 1.36, "hole_mass_mₑ": 0.37, "hole_masses_by_direction_mₑ": {"in the ab plane": 0.62, "along c": 0.21}, "hole_density_of_states_mass_mₑ": 0.42, "effective_density_of_valence_states_at_300_K_per_cm3": 6.7e+18, "valence_top_at": "A", "distance_to_the_next_valence_band_eV": 1.49}, "structure": {"cell": {"a": 7.803, "c": 5.845}, "sites": [["Cd", "1a", 0, 0, 0], ["In", "2c", 0.5, 0, 0.4191], ["Sn", "1b", 0.5, 0.5, 0.0197], ["Br", "1a", 0, 0, 0.5559], ["Br", "1b", 0.5, 0.5, 0.5516], ["Br", "4d", 0.241, 0.241, 0.1015]], "relaxed_in": "r²SCAN+rVV10", "starting_structure": "a calculated one from the Alexandria database"}, "ground_state": {"method": "r²SCAN+rVV10", "program": "dft", "energy_above_hull_meV_per_atom": 99, "magnetic_order": "none"}, "notes_on_the_results": {"notes": ["The remaining notes are on the crystal's structure and ground state.", "The crystal's strongest bonds, judged by their lengths, formed layers before its relaxation, and now form a three-dimensional network."]}, "run_times": {"this_property": ["r²SCAN+rVV10 single point with band energies (10 atoms, 24 k-points, bands at 26 k-points): 41 s on 4 vCPUs (Intel Xeon).", "r²SCAN+rVV10 single point with band energies, 5 runs (10 atoms, 24 k-points): from 13 s (bands at 129 k-points) to 33 s (bands at 320 k-points) on 16 vCPUs (Intel Xeon), summing to 2.0 min.", "BoltzTraP2, band interpolation and Boltzmann transport (10 atoms, 2 bands, 570 irreducible k-points): 7 s on 4 vCPUs (Intel Xeon).", "Together these used 36 vCPU-minutes."]}}